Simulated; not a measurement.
{"formula": "Al2W3O12", "space_group": "Pbcn", "property": "the optical frequencies, with the atoms that move in each", "method": {"name": "lattice dynamics at Γ, starting from the crystal as relaxed in revPBE", "program": "our DFT code", "run_in": "revPBE", "as_run": ["Our DFT code calculated the vibrations at Γ by perturbation theory in revPBE, for the relaxed crystal."], "in_general": "The harmonic frequencies at the zone centre of the primitive cell are calculated in the ground state's own method and magnetic order, for a metal or an insulator. They leave out the longitudinal shift, anharmonicity and the rest of the zone, so they can't show that a crystal is stable. Against 15 or more crystals' measurements, r²SCAN's and HSE06's highest frequency was typically 2 or 3% off, more if soft. Our DFT code gives the force constants, or VASP the forces on displaced atoms, from which our own scripts take them. The scripts impose the crystal's symmetry and the acoustic sum rule, and find the modes."}, "notes": ["Our DFT code calculated the vibrations at Γ by perturbation theory in revPBE, for the relaxed crystal."], "structure": {"cell": {"a": 12.965, "b": 9.239, "c": 9.316}, "sites": [["Al", "8d", 0.1177, 0.2502, 0.0316], ["W", "4c", 0, 0.5275, 0.25], ["W", "8d", 0.1442, 0.1088, 0.3866], ["O", "8d", 0.024, 0.1861, 0.4393], ["O", "8d", 0.0706, 0.3607, 0.8713], ["O", "8d", 0.0891, 0.4154, 0.1542], ["O", "8d", 0.1397, 0.0827, 0.9142], ["O", "8d", 0.1616, 0.1444, 0.1991], ["O", "8d", 0.2455, 0.1866, 0.4921]], "relaxed_in": "revPBE", "starting_structure": "a calculated one from the Materials Project"}, "values": {"lowest_optical_vibration_at_Γ_in_cm⁻¹": 50, "highest_vibration_at_Γ_without_the_longitudinal_shift_in_cm⁻¹": 1008}, "notes_on_the_results": {"notes": ["Optical vibrations at Γ in cm⁻¹, each with the element that has the largest share of its kinetic energy: 50 (77% O), 55 (60% W), 57 (66% W), 59 (50% O), 63 (66% W), 69 (66% W), 69 (61% W), 70 (51% O), 74 (53% W), 76 (65% W), 76 (52% W), 79 (72% W), 87 (55% W), 89 (67% W), 90 (51% W), 90 (86% O), 90 (64% W), 90 (75% O), 90 (59% W), 95 (64% W), 97 (69% W), 104 (66% O), 105 (68% W), 106 (75% W), 108 (60% W), 108 (69% O), 113 (66% O), 117 (75% W), 118 (50% O), 119 (76% W), 120 (75% W), 121 (77% W), 124 (58% W), 126 (54% W), 127 (68% W), 129 (73% W), 130 (75% W), 145 (80% O), 147 (70% W), 151 (60% W), 153 (77% O), 154 (58% W), 154 (70% O), 156 (57% O), 157 (97% O), 168 (84% O), 173 (68% O), 184 (77% O), 185 (87% O), 188 (83% O), 190 (86% O), 197 (89% O), 199 (82% O), 205 (76% O), 210 (78% O), 211 (80% O), 215 (90% O), 215 (90% O), 217 (88% O), 219 (86% O), 225 (91% O), 230 (89% O), 237 (87% O), 239 (91% O), 242 (89% O), 251 (95% O), 255 (77% O), 262 (72% O), 264 (94% O), 265 (72% O), 266 (80% O), 272 (90% O), 274 (85% O), 275 (81% O), 278 (76% O), 279 (83% O), 280 (89% O), 283 (78% O), 284 (77% O), 285 (84% O), 286 (82% O), 287 (75% O), 287 (85% O), 288 (82% O), 292 (88% O), 293 (82% O), 296 (88% O), 299 (87% O), 299 (86% O), 303 (93% O), 305 (80% O), 305 (74% O), 309 (87% O), 310 (90% O), 317 (90% O), 319 (78% O), 319 (72% O), 320 (88% O), 326 (87% O), 328 (82% O), 328 (73% O), 330 (86% O), 331 (90% O), 334 (81% O), 335 (74% O), 338 (71% O), 343 (93% O), 344 (84% O), 344 (85% O), 344 (70% O), 348 (95% O), 349 (66% O), 350 (79% O), 352 (94% O), 354 (72% O), 355 (89% O), 357 (85% O), 361 (55% O), 369 (78% O), 370 (62% O), 370 (93% O), 370 (68% O), 371 (66% O), 375 (74% O), 376 (83% O), 377 (90% O), 379 (53% O), 380 (97% O), 381 (57% Al), 382 (70% Al), 384 (59% O), 385 (58% O), 385 (48% O), 390 (51% Al), 391 (53% Al), 391 (57% O), 391 (55% Al), 392 (64% O), 395 (73% O), 398 (63% O), 398 (52% O), 398 (48% O), 405 (52% O), 415 (53% O), 418 (52% Al), 430 (50% Al), 431 (71% Al), 433 (63% Al), 434 (73% Al), 438 (71% Al), 466 (68% Al), 476 (72% Al), 478 (71% Al), 797 (89% O), 801 (89% O), 802 (89% O), 803 (89% O), 803 (89% O), 807 (89% O), 810 (89% O), 810 (89% O), 813 (89% O), 813 (89% O), 820 (89% O), 844 (89% O), 847 (90% O), 851 (89% O), 851 (90% O), 855 (90% O), 857 (90% O), 859 (90% O), 860 (90% O), 862 (90% O), 863 (90% O), 865 (90% O), 865 (90% O), 866 (90% O), 866 (90% O), 871 (90% O), 871 (91% O), 871 (90% O), 872 (90% O), 946 (92% O), 954 (95% O), 957 (96% O), 970 (97% O), 973 (97% O), 982 (97% O), 982 (95% O), 985 (96% O), 987 (98% O), 987 (98% O), 991 (97% O), 992 (98% O), 993 (94% O), 994 (92% O), 1000 (96% O), 1000 (97% O), 1003 (95% O), 1005 (98% O), 1008 (100% O). In a polar crystal these are the transverse frequencies.", "Each element's frequency in cm⁻¹, if one of its atoms moved in every primitive cell, all in step, with the other atoms held, as a root mean square over sites and directions: Al 378, W 309 and O 554. The root mean square of all the frequencies at Γ, with the three acoustic ones as zero, is 500 cm⁻¹."]}, "run_times": {"this_calculation": ["Our DFT code, revPBE DFPT Γ-point phonons with their ground state (68 atoms, 8 k-points): 3.0 min on 16 vCPUs (AMD EPYC)."]}}